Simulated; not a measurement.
{"title": "The residual resistivity of RuAl (CsCl type) with Mo on sites of Al, 11.8 for each 100 of all its sites, which is 24% of its Al sites", "composition, at.%": {"Ru": 50.0, "Al": 38.2, "Mo": 11.8}, "the perfect crystal": "RuAl (CsCl type), Pm-3m (221)", "series": ["The residual resistivity of RuAl (CsCl type) with Mo on sites of Al", "The residual resistivity of RuAl (CsCl type) with defects, about 12 for each 100 of all the crystal's sites", "The residual resistivity of aluminides with Mo on sites of Al, about 12 for each 100 of all the crystal's sites"], "method": "The Kubo–Greenwood formula, summed by our own script on the levels and velocities of plane-wave PAW DFT in VASP 6.6.1, in r²SCAN, PBEsol and LDA, all on structures that PBEsol relaxed at 400 eV on 2×2×2 k-points. Each method has one self-consistent run on each cell, on 8 other inequivalent k-points, at 400 eV, with a Gaussian smearing of 0.1 eV and the PBE PAW datasets Al, Mo and Ru. The runs have no spin, and no moments were tried. A periodic cell conducts perfectly by itself, so each one's conductivity, as a mean over directions, was summed with an added scattering rate η of 0.1 to 0.5 eV (a Lorentzian's half width), and fitted to 1/(ρ + aη) + cη. The result is the cells' mean ρ, and the extrapolation is our own. The atoms are at rest, so it leaves out phonons, as well as grain boundaries, surfaces, spin–orbit coupling and localisation beyond the cell.", "structures found by": "Three supercells of different shapes each had 106 Ru and 106 Al sites. In each, 25 random Al atoms were replaced by Mo. Each cell was shaken and relaxed on the learned potential PET-MAD, and PBEsol then relaxed its atoms and its cell. The disorder is frozen in, and wasn't annealed. We didn't calculate whether the crystal would hold so much, or would hold it in this form, so a real film may instead have other defects, clusters or a second phase.", "our tests": "We compared about 680 of our results with about 3 defects for each 100 sites, in PBEsol, with the dilute limit by another method and program, which they needn't match exactly. In hosts with ample carriers, about 530 defects with no spin gave a median of 0.99 times that limit, with four fifths between 0.78 and 1.22 times, and all between 0.3 and 2.5. Another 70 weak scatterers, whose limit is under 5 µΩ·cm, gave 0.8 to 2.3 times, and 34 that were run with spin 0.2 to 1.9. In semimetals and other hosts with few carriers, 46 gave 0.1 to 3.3 times. That leaves out the cases that we call unresolved and ten whose guests lay in another place, and no larger amount was compared. The functionals share these errors, so their spread is no bound on them.", "lab check": "This method narrowly passed its lab check on crystals. r²SCAN (or PBEsol, for three with moments) was off by a factor of 1.32 on average, where our limit for passing is 1.35, against the measured residual resistivities of 21 crystals with 2 to 26% of vacancies or solutes. It gave 0.6 to 1.3 times the measured value, but 3.5 times for one nitride whose perfect crystal is unstable. It put in the right order all ten pairs that differ only in amount, and whose measured values differ by over 20%. None had interstitials or exchanged atoms, and none was of NiAl, TiN, Ru, Mo, Rh or Ir.", "results": {"r²SCAN": {"the residual resistivity, in µΩ·cm": 152, "the same from each cell alone, µΩ·cm": [159, 131, 167], "the same from η of 0.2 to 0.6 eV, µΩ·cm": 156, "the same for the perfect crystal, which should give zero, µΩ·cm": 0.2, "states at the Fermi level, per eV and atom": 0.33, "the perfect crystal's states there": 0.78}, "PBEsol": {"the residual resistivity, in µΩ·cm": 135, "the same from each cell alone, µΩ·cm": [139, 120, 145], "the same from η of 0.2 to 0.6 eV, µΩ·cm": 139, "the same for the perfect crystal, which should give zero, µΩ·cm": 0.2, "states at the Fermi level, per eV and atom": 0.39, "the perfect crystal's states there": 0.81}, "LDA": {"the residual resistivity, in µΩ·cm": 134, "the same from each cell alone, µΩ·cm": [138, 119, 145], "the same from η of 0.2 to 0.6 eV, µΩ·cm": 138, "the same for the perfect crystal, which should give zero, µΩ·cm": 0.2, "states at the Fermi level, per eV and atom": 0.39, "the perfect crystal's states there": 0.81}}, "the methods' range, as % of their mean": 13, "the resistivity over the number of defects for each 100 of all the sites, µΩ·cm": {"r²SCAN": 13, "PBEsol": 11, "LDA": 11}, "the relaxed cells, in PBEsol": {"density, g/cm³": 8.87, "the perfect crystal's density, g/cm³": 8.06, "swelling over the perfect crystal with as many sites, % by volume (unsure by 0.5 points or more)": 2.4, "the largest principal strain of any cell against the perfect crystal, at equal volumes, % (unsure by up to 2 points)": 0.1, "rms move of the atoms from their sites, Å": 0.04, "shortest and typical distance from an atom of the first element to the nearest of the second, Å": {"Mo–Mo": [3.0, 3.1], "Mo–Al": [2.86, 2.95], "Mo–Ru": [2.46, 2.53], "Al–Al": [2.9, 2.96], "Al–Ru": [2.53, 2.57], "Ru–Ru": [2.94, 2.98]}}, "the first cell": {"vectors, Å": [[-0.007, -12.005, 6.007], [2.989, -5.991, -11.994], [15.002, 3.011, 3.006]], "atoms, Å": [["Al", 4.52, -10.53, -7.53], ["Al", 4.51, -16.47, -4.46], ["Al", 4.52, -13.5, -4.5], ["Al", 4.5, -10.47, -1.45], ["Al", 4.48, -10.48, 1.49], ["Al", 4.45, -10.46, 4.49], ["Al", 4.5, -7.5, -4.48], ["Al", 4.49, -7.54, -1.45], ["Al", 4.46, -7.54, 1.48], ["Al", 4.47, -7.52, 4.48], ["Al", 4.5, -4.5, -7.51], ["Al", 4.49, -4.53, 1.52], ["Al", 7.47, -10.51, -7.51], ["Al", 4.47, -13.49, 1.51], ["Al", 4.49, -1.49, 1.51], ["Al", 7.49, -16.47, -4.49], ["Al", 7.46, -13.51, -4.48], ["Al", 7.52, -13.5, -1.49], ["Al", 7.52, -10.5, -4.5], ["Al", 7.5, -10.46, -1.47], ["Al", 7.51, -10.45, 1.51], ["Al", 7.52, -7.48, -7.54], ["Al", 7.51, -7.5, -1.44], ["Al", 7.5, -7.51, 1.53], ["Al", 7.47, -7.51, 4.48], ["Al", 7.48, -4.5, -7.51], ["Al", 7.51, -4.51, -1.45], ["Al", 7.51, -4.51, 1.48], ["Al", 7.52, -1.49, -1.47], ["Al", 10.5, -7.48, -7.52], ["Al", 10.5, -16.48, -4.47], ["Al", 10.49, -13.5, -1.49], ["Al", 10.46, -10.49, -4.5], ["Al", 10.52, -10.47, 1.52], ["Al", 10.52, -10.47, 4.49], ["Al", 10.51, -7.47, -4.51], ["Al", 10.52, -7.47, -1.45], ["Al", 10.52, -7.48, 1.5], ["Al", 10.48, -7.5, 4.47], ["Al", 13.49, -13.51, -4.46], ["Al", 10.51, -4.49, -7.52], ["Al", 10.54, -4.52, -4.49], ["Al", 10.51, -4.54, -1.47], ["Al", 10.49, -4.53, 1.49], ["Al", 10.49, -4.52, 4.5], ["Al", 10.51, -1.49, -1.48], ["Al", 10.5, -1.48, 1.49], ["Al", 13.45, -7.47, -7.49], ["Al", 10.48, 1.53, 1.49], ["Al", 13.46, -13.5, -1.47], ["Al", 13.49, -10.45, -1.48], ["Al", 13.47, -10.45, 1.53], ["Al", 13.51, -10.44, 4.52], ["Al", 13.45, -7.46, -4.53], ["Al", 13.47, -7.47, -1.48], ["Al", 13.47, -7.48, 1.58], ["Al", 13.5, -7.5, 4.48], ["Al", 13.5, -7.5, 7.52], ["Al", 13.46, -4.49, -7.49], ["Al", 13.44, -4.51, -4.5], ["Al", 13.45, -4.52, -1.46], ["Al", 13.46, -4.53, 1.55], ["Al", 13.49, -4.52, 4.48], ["Al", 13.48, -1.52, -4.47], ["Al", 13.46, -1.49, -1.5], ["Al", 16.49, -4.47, -7.49], ["Al", 16.46, -13.5, -1.5], ["Al", 16.46, -10.47, 1.53], ["Al", 1.48, -13.46, 1.49], ["Al", 16.48, -7.5, -1.48], ["Al", 1.48, -10.5, -1.46], ["Al", 1.5, -10.49, 1.45], ["Al", 1.51, -10.49, 4.52], ["Al", 16.47, -4.48, -4.52], ["Al", 1.49, -7.55, -1.47], ["Al", 1.5, -7.55, 1.52], ["Al", 4.54, -13.51, -7.49], ["Al", 1.49, -4.49, -1.47], ["Al", 1.52, -4.51, 1.51], ["Al", 1.49, -1.45, -1.5], ["Al", 4.5, -7.47, -10.51], ["Mo", 4.52, -13.45, -1.5], ["Mo", 4.56, -10.51, -4.48], ["Mo", 4.55, -7.5, -7.59], ["Mo", 4.5, -4.5, -4.49], ["Mo", 4.48, -4.56, -1.37], ["Mo", 4.45, -1.4, -1.45], ["Mo", 7.51, -10.43, 4.5], ["Mo", 7.55, -7.56, -4.5], ["Mo", 10.44, -13.52, -4.47], ["Mo", 7.6, -4.52, -4.47], ["Mo", 7.48, -4.55, 4.42], ["Mo", 7.49, -13.44, 1.53], ["Mo", 7.55, -1.48, 1.54], ["Mo", 10.52, -10.45, -1.44], ["Mo", 10.61, -1.5, -4.47], ["Mo", 13.4, -10.5, -4.51], ["Mo", 16.54, -10.58, -4.55], ["Mo", 13.45, -1.52, 1.44], ["Mo", 13.49, -1.5, 4.44], ["Mo", 13.47, 1.64, 1.51], ["Mo", 16.47, -10.49, -1.43], ["Mo", 16.47, -7.44, -4.49], ["Mo", 16.45, -4.61, -1.46], ["Mo", 16.43, -1.49, -4.57], ["Mo", 1.4, -4.49, -4.48], ["Ru", 17.95, -8.98, -5.99], ["Ru", 3.0, -17.98, -5.95], ["Ru", 2.97, -14.97, -5.95], ["Ru", 2.97, -14.99, -2.97], ["Ru", 2.96, -11.99, -6.01], ["Ru", 3.01, -11.99, -3.01], ["Ru", 3.02, -12.03, -0.02], ["Ru", 3.0, -12.02, 3.0], ["Ru", 2.99, -9.0, -9.0], ["Ru", 3.01, -8.98, -6.01], ["Ru", 3.01, -9.01, -3.02], ["Ru", 2.99, -9.01, -0.02], ["Ru", 2.98, -9.03, 3.0], ["Ru", 2.99, -5.98, -8.98], ["Ru", 2.98, -6.01, -5.98], ["Ru", 2.98, -6.01, -3.0], ["Ru", 2.96, -6.0, -0.02], ["Ru", 2.98, -6.01, 2.98], ["Ru", 2.99, -3.04, -5.99], ["Ru", 2.99, -3.02, -3.0], ["Ru", 2.99, -2.99, -0.02], ["Ru", 3.01, 0.01, 0.02], ["Ru", 5.99, -14.99, -5.96], ["Ru", 5.98, -14.98, -2.94], ["Ru", 5.99, -11.97, -5.97], ["Ru", 6.01, -11.97, -2.96], ["Ru", 6.02, -12.02, 0.03], ["Ru", 6.0, -12.01, 3.01], ["Ru", 6.0, -8.98, -9.01], ["Ru", 5.99, -8.96, -6.01], ["Ru", 6.01, -8.98, -3.01], ["Ru", 6.02, -9.01, 0.01], ["Ru", 5.99, -9.02, 3.01], ["Ru", 6.0, -9.01, 6.01], ["Ru", 6.0, -5.97, -8.99], ["Ru", 5.99, -6.0, -5.98], ["Ru", 5.98, -6.0, -2.99], ["Ru", 5.98, -6.0, 0.0], ["Ru", 5.97, -6.01, 2.98], ["Ru", 6.0, -3.02, -5.96], ["Ru", 5.99, -3.0, -2.98], ["Ru", 5.98, -2.98, -0.02], ["Ru", 6.0, -3.0, 2.97], ["Ru", 6.0, 0.02, -0.01], ["Ru", 8.98, -14.99, -2.97], ["Ru", 8.98, -12.01, -5.99], ["Ru", 8.99, -11.97, -2.96], ["Ru", 9.0, -12.02, 0.04], ["Ru", 9.0, -12.01, 3.0], ["Ru", 8.98, -8.99, -6.02], ["Ru", 9.01, -8.97, -2.99], ["Ru", 9.02, -9.01, 0.01], ["Ru", 9.0, -9.0, 3.01], ["Ru", 9.0, -8.97, 6.0], ["Ru", 8.99, -5.98, -9.01], ["Ru", 8.97, -5.98, -6.01], ["Ru", 8.97, -5.99, -2.99], ["Ru", 8.98, -6.01, 0.01], ["Ru", 8.98, -6.0, 3.02], ["Ru", 8.98, -3.0, -5.98], ["Ru", 9.0, -3.0, -2.99], ["Ru", 9.0, -2.98, 0.01], ["Ru", 9.02, -3.01, 3.0], ["Ru", 9.01, 0.04, -0.03], ["Ru", 11.99, -14.98, -2.99], ["Ru", 11.98, -12.02, -5.98], ["Ru", 12.0, -11.99, -2.99], ["Ru", 11.99, -11.98, 0.0], ["Ru", 12.0, -11.99, 3.02], ["Ru", 11.98, -9.02, -6.01], ["Ru", 11.99, -9.0, -3.0], ["Ru", 12.02, -8.98, 0.01], ["Ru", 11.98, -8.99, 3.02], ["Ru", 11.98, -8.96, 6.01], ["Ru", 12.01, -5.99, -9.03], ["Ru", 11.97, -5.99, -6.03], ["Ru", 11.99, -6.01, -2.99], ["Ru", 12.01, -6.0, 0.03], ["Ru", 11.97, -5.97, 3.05], ["Ru", 11.97, -5.98, 6.04], ["Ru", 11.97, -2.98, -5.99], ["Ru", 11.99, -3.0, -2.96], ["Ru", 12.0, -2.98, 0.03], ["Ru", 11.97, -2.97, 3.04], ["Ru", 12.01, 0.04, 0.02], ["Ru", 12.01, 0.02, 3.0], ["Ru", 14.97, -14.99, -2.97], ["Ru", 14.96, -11.96, -2.97], ["Ru", 14.96, -11.99, 0.02], ["Ru", 15.0, -12.02, 3.02], ["Ru", 14.98, -8.99, -5.98], ["Ru", 14.98, -8.98, -3.03], ["Ru", 15.0, -8.98, -0.01], ["Ru", 15.0, -9.0, 3.0], ["Ru", 15.01, -8.98, 6.02], ["Ru", 15.0, -6.0, -6.02], ["Ru", 14.99, -5.99, -3.01], ["Ru", 15.0, -5.99, 0.01], ["Ru", 14.99, -5.97, 3.02], ["Ru", 14.98, -6.0, 6.02], ["Ru", 14.97, -3.0, -5.98], ["Ru", 15.0, -3.02, -2.97], ["Ru", 15.01, -2.99, 0.02], ["Ru", 14.99, -2.97, 3.01], ["Ru", 15.01, 0.02, 0.03], ["Ru", 15.0, 0.03, 3.01]]}, "run_times": ["relaxations with the learned potential PET-MAD, and not DFT, 4 runs (212 atoms): 29 to 34 s each on 4 vCPUs (AMD EPYC).", "PBEsol relaxation, in VASP, 4 runs (212 atoms): 563 to 1,928 s each on 32 vCPUs (AMD EPYC, Intel Xeon).", "r²SCAN single point with optical matrix elements, in VASP, 6 runs (212 atoms): 1,900 to 4,078 s each on 32 vCPUs (AMD EPYC).", "PBEsol single point with optical matrix elements, in VASP, 6 runs (212 atoms): 965 to 2,650 s each on 32 vCPUs (AMD EPYC, Intel Xeon).", "LDA single point with optical matrix elements, in VASP, 6 runs (212 atoms): 1,578 to 2,141 s each on 32 vCPUs (AMD EPYC, Intel Xeon)."]}